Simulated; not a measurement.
{"formula": "Rb3Cd2MnF9", "space_group": "P-3m1", "property": "refractive index and optical absorption", "method": {"name": "r²SCAN+U by independent particles, moved to HSE06's gap, without excitons, local fields, phonons or spin–orbit coupling", "program": "dft", "known_error": "We have no test on magnets, and in our tests on 54 other crystals with direct gaps over 1.2 eV, it missed the refractive index measured below the gap by 3% on average."}, "notes": ["In a magnet one shift for all transitions is crude, and those within an ion's own shell, which colour many such crystals, are missing.", "The onsets share the error of HSE06's gap. We have no test on such magnets, and in our tests on 44 magnetic insulators of 3d metals HSE06 missed the measured gap by 0.7 eV on average.", "The remaining notes are on the crystal's structure and ground state.", "In our tests on five chlorides and bromides, the gap in r²SCAN with a U was up to 1.5 eV too narrow. We have tested no fluoride, whose gap may be several eV too narrow.", "r²SCAN+U can choose the wrong magnetic order, or give one to a crystal that really has none."], "structure": {"cell": {"a": 6.157, "c": 7.546}, "sites": [["Rb", "1a", 0, 0, 0], ["Rb", "2d", "1/3", "2/3", 0.3322], ["Cd", "2d", "1/3", "2/3", 0.8262], ["Mn", "1b", 0, 0, 0.5], ["F", "3e", 0.5, 0, 0], ["F", "6i", 0.1619, 0.8381, 0.6602]], "relaxed_in": "r²SCAN+U (U = 1.7 eV on Mn)", "starting_structure": "a calculated one from the Alexandria database"}, "values": {"refractive_index_at_long_wavelengths": 1.51, "electronic_permittivity": 2.29, "refractive_index_at_589_nm": 1.52, "birefringence_at_long_wavelengths": 0.0, "birefringence_at_589_nm": 0.0, "abbe_number": 62, "onset_of_direct_absorption_at_1_per_μm_eV": 4.63, "onset_above_band_gap_eV": 1.0, "onset_of_direct_absorption_at_10_per_μm_eV": 7.29, "direct_absorption_at_589_nm_per_μm": 0, "efficiency_of_an_ideal_solar_cell_0.5_μm_thick_by_direct_absorption_percent": 0.0}, "ground_state": {"method": "r²SCAN+U", "program": "dft", "energy_above_hull_meV_per_atom": 0, "magnetic_order": "antiferromagnetic"}, "notes_on_the_results": {"notes": ["Every transition is moved up by 1.04 eV, which makes the least direct gap 3.72 eV, as in HSE06. The band gap in HSE06 is 3.64 eV, and without phonons nothing is absorbed between the two.", "The transition across r²SCAN+U's least direct gap is forbidden or nearly so: its Kane energy 2|p|²/m is under 0.01 eV. No transition at that point up to 3.0 eV higher has a mean Kane energy of 1 eV.", "Direct absorption that is under 1 per μm, but can still matter in a thick piece, begins at the least direct gap of 3.72 eV.", "Some polarisation reaches 1 per μm at 4.54 eV, and at 4.76 eV all of them do, a spread of 0.22 eV. By axis, it is first reached at 4.60 eV across c and 4.76 eV along c.", "Up to 11 eV, the mean ε₂, smoothed by 0.1 eV, has peaks of 0.37 at 6.3 eV, 1.1 at 9.1 eV and 1.6 at 10.3 eV."]}, "run_times": {"this_property": ["HSE06 single point with band energies (30 atoms, 24 k-points, bands at 4 k-points, spin-polarised): 1.8 min on 32 vCPUs (Intel Xeon).", "r²SCAN+U single point with independent-particle optics (30 atoms, 72 k-points, 256 bands, k·p interpolation between the k-points, spin-polarised): 3.9 min on 16 vCPUs (Intel Xeon).", "r²SCAN+U single point with independent-particle optics (30 atoms, 72 k-points, 1 k-point for the optics, 60 empty bands, spin-polarised): 56 s on 16 vCPUs (Intel Xeon).", "Together these used 2.2 vCPU-hours."]}}